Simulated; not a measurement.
{"formula": "Ba2In3Ga4Sn", "space_group": "P-4m2", "property": "optical response and colour of a metal", "method": {"name": "r²SCAN", "program": "dft", "known_error": "In our tests on 21 metals, its reflectance near 633 nm missed the measured one by 4 percentage points in the median, but by 19 to 28 in copper, TiN and AuAl₂, and in an earlier test by 38 in VN."}, "notes": ["The spectrum is that of independent particles, without local fields or spin–orbit coupling. The free electrons' damping isn't calculated, but taken as 0.1 eV. The transitions between bands are smeared by 0.1 eV, and their lifetimes, which would smooth peaks and dips, are left out.", "A reflectance is a flat surface's at normal incidence, and the colour is that of its mirror reflection in daylight. They and ε are means over polarisations. The film is free-standing and has that mean ε, and the sunlight is AM1.5G. The sphere is far smaller than the wavelength, and a value for a range is a mean over photon energy. The dip is the lowest clear local minimum from 390 to 750 nm, and its place is only rough.", "The lowest plasmon is taken as the first energy at which ε₁ rises through zero with an ε₂ under 2, or under 5 if that zero is sharp. The strongest peak of energy loss can lie far higher. Over 8 eV ε₁ often grazes zero, so the plasmon can be many eV wide, and another zero could have counted. Its energy hasn't been tested against measurement.", "The remaining notes are on the crystal's structure and ground state.", "r²SCAN puts grey tin, the reference for Sn, about 0.1 eV per atom too far below white tin, the metal (against the real difference in Mehl et al., arXiv:2010.07168). So a metal's formation energy can be about 0.1 eV too high for each Sn atom, as our fit to measured intermetallics also finds, with a wide scatter. That changes its energy above the hull only where elemental Sn is a competing phase."], "values": {"unscreened_plasma_energy_of_free_electrons_eV": 4.88, "least_unscreened_plasma_energy_over_polarisations_eV": 2.11, "polarisation_of_plasmon_and_onset": "across c", "lowest_plasmon_eV": 11.28, "interband_onset_eV": null, "reflectance_percent": {"450 nm": 63, "550 nm": 60, "633 nm": 58, "650 nm": 58}, "permittivity_at_633_nm": {"ε1": -1.2, "ε2": 25}, "dip_in_reflectance": {"wavelength_nm": 650, "reflectance_percent": 58}, "interband_ε2": {"0.5 eV": 42, "0.75 eV": 34, "1 eV": 29, "1.25 eV": 27, "1.5 eV": 27, "2 eV": 25, "3 eV": 15, "5 eV": 4.7}, "plasmonic_quality_−ε1/ε2_at_633_nm": 0.05, "colour_CIELAB": {"L*": 82, "a*": 0, "b*": -3, "C*": 3}, "sunlight_absorbed_by_an_opaque_piece_percent": 37, "daylight_through_a_10_nm_film_percent": 17, "width_of_hyperbolic_range_eV": 0.0, "absorption_of_a_small_sphere_in_water_um2_per_um3": {"400 to 700 nm": 12, "700 to 1350 nm": 4.3}, "mean_interband_ε2_from_800_to_2500_nm": 31}, "structure": {"cell": {"a": 4.876, "c": 11.177}, "sites": [["Ba", "2g", 0, 0.5, 0.2568], ["In", "1a", 0, 0, 0], ["In", "2g", 0, 0.5, 0.6249], ["Ga", "1c", 0.5, 0.5, 0.5], ["Ga", "1d", 0, 0, 0.5], ["Ga", "2g", 0, 0.5, 0.8678], ["Sn", "1b", 0.5, 0.5, 0]], "relaxed_in": "r²SCAN", "starting_structure": "a calculated one from the Alexandria database"}, "ground_state": {"method": "r²SCAN", "program": "dft", "energy_above_hull_meV_per_atom": 29, "magnetic_order": "none"}, "notes_on_the_results": {"notes": ["The free electrons' plasma energy is 4.88 eV (5.8 across c and 2.1 along c). The plasmon is given for light polarised across c, where the crystal conducts best. With the transitions between bands, the lowest plasmon lies at 11.28 eV, where that polarisation's ε₁ rises through zero and ε₂, with the free electrons' part, is 0.30.", "For light polarised across c, the ε₂ of the transitions between bands is already over 1 at 0.3 eV, the lowest energy that is looked at, so no onset is given. A clear window, in which it stays under 1 just above the plasmon, is looked for only where the plasmon lies under 5 eV.", "At 633 nm, by axis, ε is −3.2 + 23i across c and 2.7 + 30i along c.", "The absorption of a small sphere of it in water has no strong, clear peak between 0.5 and 5 eV, but rises to 102 μm² per μm³ by 5 eV. The sphere's plasmon needs ε₁ near −3.5 and a small ε₂.", "From 0.62 eV to 2.25 eV, ε₁ is negative for one polarisation and positive for another. But to count as hyperbolic it has to be larger in size than ε₂ in both, and no such range is 0.05 eV wide. Within that stretch it comes nearest at 1.04 eV, where ε is −26 + 35i across c and 27 + 18i along c."]}, "run_times": {"this_property": ["r²SCAN single point with independent-particle optics (10 atoms, 256 k-points, 128-point k-mesh for the optics, 147 bands, k·p interpolation between the k-points): 1.9 min on 4 vCPUs (AMD EPYC)."]}}